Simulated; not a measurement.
{"formula": "SO2F2", "space_group": "P4_12_12", "property": "refractive index and optical absorption", "method": {"name": "r²SCAN+rVV10 by independent particles, moved to HSE06's gap, without excitons, local fields, phonons or spin–orbit coupling", "program": "dft", "known_error": "In our tests on three crystals of molecules or rare-gas atoms the refractive index was 6 to 9% too high, partly because their relaxed cells are denser than the measured ones."}, "notes": ["The onsets rest on HSE06's gap, which is too narrow in such crystals, and leave out excitons, which lower a real edge and so take back much of that error, or reverse it. In our two tests, that gap lay 0.3 and 0.4 eV above the measured edge of absorption.", "The remaining notes are on the crystal's structure and ground state.", "In a crystal of molecules, the gap in r²SCAN+rVV10 was typically 35 to 45% narrower than by G₀W₀ in our tests."], "structure": {"cell": {"a": 5.055, "c": 11.078}, "sites": [["S", "4a", 0.0782, 0.0782, 0], ["O", "8b", 0.0057, 0.3346, 0.9626], ["F", "8b", 0.0133, 0.1179, 0.4021]], "relaxed_in": "r²SCAN+rVV10", "starting_structure": "a calculated one from the Materials Project"}, "values": {"refractive_index_at_long_wavelengths": 1.46, "electronic_permittivity": 2.14, "refractive_index_at_589_nm": 1.47, "refractive_index_at_589_nm_by_polarisation": {"across c": 1.49, "along c": 1.43}, "birefringence_at_long_wavelengths": 0.049, "birefringence_at_589_nm": 0.051, "abbe_number": 90, "onset_of_direct_absorption_at_1_per_μm_eV": 8.57, "onset_above_band_gap_eV": 0.24, "onset_of_direct_absorption_at_10_per_μm_eV": 9.98, "direct_absorption_at_589_nm_per_μm": 0, "efficiency_of_an_ideal_solar_cell_0.5_μm_thick_by_direct_absorption_percent": 0.0}, "ground_state": {"method": "r²SCAN+rVV10", "program": "dft", "energy_above_hull_meV_per_atom": 0, "magnetic_order": "none"}, "notes_on_the_results": {"notes": ["Every transition is moved up by 1.38 eV, which makes the least direct gap 8.36 eV, as in HSE06. The band gap in HSE06 is 8.34 eV, and without phonons nothing is absorbed between the two.", "The transition across r²SCAN+rVV10's least direct gap, at Γ, is weak: its Kane energy 2|p|²/m is 0.21 eV, as a mean over polarisations (0.00 across c and 0.62 along c). The first transition at that point whose mean Kane energy is 1 eV or more lies 1.05 eV higher.", "Some polarisation reaches 1 per μm at 8.50 eV, and at 8.61 eV all of them do, a spread of 0.11 eV. By axis, it is first reached at 8.61 eV across c and 8.50 eV along c.", "Up to 15 eV, the mean ε₂, smoothed by 0.1 eV, has 5 peaks, of which the lowest in energy and the most prominent are 3.6 at 11.0 eV, 3.3 at 11.5 eV, 3.5 at 12.0 eV and 2.6 at 13.5 eV."]}, "run_times": {"this_property": ["HSE06 single point with band energies (20 atoms, 16 k-points, bands at 4 k-points): 19 s on 16 vCPUs (AMD EPYC).", "r²SCAN+rVV10 single point with independent-particle optics (20 atoms, 64 k-points, 133 bands, k·p interpolation between the k-points): 52 s on 4 vCPUs (AMD EPYC).", "r²SCAN+rVV10 single point with independent-particle optics (20 atoms, 64 k-points, 1 k-point for the optics, 46 empty bands): 33 s on 4 vCPUs (AMD EPYC).", "Together these used 11 vCPU-minutes."]}}